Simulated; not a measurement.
{"formula": "Nb2VSi6", "space_group": "C222", "property": "optical response and colour of a metal", "method": {"name": "r²SCAN", "program": "dft", "known_error": "In our tests on 21 metals, its reflectance near 633 nm missed the measured one by 4 percentage points in the median, but by 19 to 28 in copper, TiN and AuAl₂, and in an earlier test by 38 in VN."}, "notes": ["The spectrum is that of independent particles, without local fields or spin–orbit coupling. The free electrons' damping isn't calculated, but taken as 0.1 eV. The transitions between bands are smeared by 0.1 eV, and their lifetimes, which would smooth peaks and dips, are left out.", "A reflectance is a flat surface's at normal incidence, and the colour is that of its mirror reflection in daylight. They and ε are means over polarisations. The film is free-standing and has that mean ε, and the sunlight is AM1.5G. The sphere is far smaller than the wavelength, and a value for a range is a mean over photon energy.", "The lowest plasmon is taken as the first energy at which ε₁ rises through zero with an ε₂ under 2, or under 5 if that zero is sharp. The strongest peak of energy loss can lie far higher. Over 8 eV ε₁ often grazes zero, so the plasmon can be many eV wide, and another zero could have counted. Its energy hasn't been tested against measurement."], "values": {"unscreened_plasma_energy_of_free_electrons_eV": 3.16, "least_unscreened_plasma_energy_over_polarisations_eV": 2.77, "polarisation_of_plasmon_and_onset": "along c", "lowest_plasmon_eV": 20.57, "interband_onset_eV": null, "reflectance_percent": {"450 nm": 50, "550 nm": 52, "633 nm": 51, "650 nm": 51}, "permittivity_at_633_nm": {"ε1": 21, "ε2": 22}, "interband_ε2": {"0.5 eV": 31, "0.75 eV": 13, "1 eV": 14, "1.25 eV": 15, "1.5 eV": 18, "2 eV": 23, "3 eV": 20, "5 eV": 20}, "colour_CIELAB": {"L*": 77, "a*": -1, "b*": 2, "C*": 2}, "sunlight_absorbed_by_an_opaque_piece_percent": 50, "daylight_through_a_10_nm_film_percent": 17, "width_of_hyperbolic_range_eV": 0.0, "absorption_of_a_small_sphere_in_water_um2_per_um3": {"400 to 700 nm": 7.5, "700 to 1350 nm": 3.0}, "mean_interband_ε2_from_800_to_2500_nm": 16}, "structure": {"cell": {"a": 4.691, "b": 8.229, "c": 6.496}, "sites": [["Nb", "4k", 0.25, 0.25, 0.6654], ["V", "2a", 0, 0, 0], ["Si", "4g", 0, 0.3422, 0], ["Si", "8l", 0.2434, 0.4227, 0.3269]], "relaxed_in": "r²SCAN", "starting_structure": "a calculated one from the Alexandria database"}, "ground_state": {"method": "r²SCAN", "program": "dft", "energy_above_hull_meV_per_atom": 25, "magnetic_order": "none"}, "notes_on_the_results": {"notes": ["The free electrons' plasma energy is 3.16 eV (2.8 along a, 2.9 along b and 3.7 along c). The plasmon is given for light polarised along c, where the crystal conducts best. That polarisation's ε₁ first rises through zero at 0.74 eV, but with an ε₂ of 14 that is too damped to count as a plasmon. The lowest zero that is sharp, or has little loss, is the plasmon at 20.57 eV.", "Up to 8 eV, the mean ε₂ of the transitions between bands has a local peak of 25 at 2.2 eV. For light polarised along c, the ε₂ of the transitions between bands is already over 1 at 0.3 eV, the lowest energy that is looked at, so no onset is given. A clear window, in which it stays under 1 just above the plasmon, is looked for only where the plasmon lies under 5 eV.", "At 633 nm, depending on the polarisation, it reflects 53% along a, 50% along b and 51% along c, a contrast of 3 points.", "Between 0.5 and 5 eV, a small sphere of it in water absorbs with its most prominent peak at 0.72 eV, where its cross-section for each volume is 4.2 μm² per μm³ and ε is −1.6 + 14i for the polarisation that absorbs most. By 5 eV that cross-section has risen further, to 25. The sphere's plasmon needs ε₁ near −3.5 and a small ε₂.", "From 4.69 eV to 5.40 eV, ε₁ is negative for one polarisation and positive for another, and that is the widest of several such stretches. But to count as hyperbolic it has to be larger in size than ε₂ in both, and no such range is 0.05 eV wide. Within that stretch it comes nearest at 4.96 eV, where ε is 4.3 + 21i along a, −0.22 + 20i along b and −3.2 + 21i along c."]}, "run_times": {"this_property": ["r²SCAN single point with independent-particle optics (9 atoms, 480 k-points, 240-point k-mesh for the optics, 87 bands, k·p interpolation between the k-points): 63 s on 4 vCPUs (AMD EPYC)."]}}